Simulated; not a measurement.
{"formula": "K2MnHf2Se6", "space_group": "C2/m", "property": "magnetic ground state among collinear orders", "method": {"name": "r²SCAN+rVV10", "program": "dft", "known_error": "On insulators without a U in our tests, it told rightly whether a magnet has a net moment or is an antiferromagnet in 124 of 135, missed measured ordered moments by 0.4 μB on average, and gave an order to 9 of 22 that really have none. Its competing phases and elements may have used any of our builds. Put on one zero, their energies agreed within 0.13 meV per atom in nine of ten, but about one magnetic run in fifty ended in another state."}, "notes": ["The moments are spins alone, and a site's is that within a sphere whose radius is about 0.4 of its atom's shortest bond.", "The values with spin–orbit coupling rest on a further run, with no atom moved and the spins started along c. All the others leave it out.", "Without a U, the gap in r²SCAN+rVV10 of a compound with moments on an open d shell can be several times too narrow.", "The nearest spins form triangles, whose three spins can't all be opposed. So a non-collinear order, which this search leaves out, may be lower."], "caution": "Some of these results are doubtful; see the notes after them.", "structure": {"cell": {"a": 6.69, "b": 11.592, "c": 8.006, "beta": 105.79}, "sites": [["K", "4g", 0, 0.1639, 0], ["Mn", "2c", 0, 0, 0.5], ["Hf", "4h", 0, 0.3329, 0.5], ["Se", "4i", 0.2785, 0, 0.3037], ["Se", "8j", 0.2342, 0.1689, 0.6958]], "relaxed_in": "r²SCAN+rVV10", "starting_structure": "a calculated one from the Alexandria database"}, "values": {"magnetic_order": "antiferromagnetic", "kind_of_order_is_decided_in_this_method": true, "net_moment_μB_per_formula_unit": 0.0, "site_moments_μB": {"Mn": [4.42, -4.42]}, "with_spin_orbit": {"sizes_of_spin_moments_μB": {"Mn": 4.42}}, "without_it_on_the_same_k_points": {"sizes_of_spin_moments_μB": {"Mn": 4.42}}, "list_of_orders": [{"order": "the ground state's order (spins opposed in 2/3 of the Mn–Mn pairs at 6.69 Å and all at 8.01 Å)", "energy_meV_per_magnetic_atom": -3.9}, {"order": "spins opposed in 2/3 of the Mn–Mn pairs at 6.69 Å and none at 8.01 Å", "energy_meV_per_magnetic_atom": -3.9}, {"order": "spins opposed in none of the Mn–Mn pairs at 6.69 Å and all at 8.01 Å", "energy_meV_per_magnetic_atom": -0.1}, {"order": "parallel spins", "energy_meV_per_magnetic_atom": 0}]}, "ground_state": {"method": "r²SCAN+rVV10", "program": "dft", "energy_above_hull_meV_per_atom": 0}, "notes_on_the_results": {"notes": ["By their coarse meshes of k-points, the list's energies can be several meV off.", "Spins are opposed in 2/3 of the Mn–Mn pairs at 6.69 Å and in all at 8.01 Å. The spins form alternating (1 1 −1) layers, 5.2 Å apart. With its spins parallel, the net moment is 5.00 μB per formula unit, which counts the spin outside the spheres too.", "This is the lowest state found from six collinear starts. The list's distances and energies, per Mn, are from rougher runs with fewer k-points, on the structure relaxed from parallel spins. With the full k-points, and relaxed only where that promised a gain, this state lies 1.8 meV per Mn below parallel spins. Relaxing this order promised next to no gain, so its structure is the one to which the parallel start relaxed."]}}